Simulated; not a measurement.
{"formula": "Y2MgSe4", "space_group": "Fd-3m", "property": "point defect", "of": {"defect": "Se vacancy"}, "method": {"name": "DD-RSH-CAM supercell at one k-point, with the atoms held where r²SCAN+rVV10 left them after a search in PBEsol, and corrected for its size", "program": "VASP 6.6.1, with our DFT code for the band gap and the permittivities, and pydefect 0.10.1 for the correction", "known_error": "Seven anion vacancies' levels were 0.2 eV from measured ones on average."}, "notes": ["Charges from +2 to 0 were calculated, in a supercell of 56 atoms whose images lie 11.6 Å apart. There, at one mean-value k-point, away from Γ, VASP relaxed seven defect structures with PBEsol, and then, with r²SCAN+rVV10, the best at each charge that the defect held. A relaxation stops, often at its first step in the second functional, once it is predicted to gain under 4 meV more in the first or 8 meV in the second, and that gain is counted. One that runs out of steps may have up to 50 meV left. The size correction (after Kumagai and Oba) uses a static permittivity of 12.1.", "Only the nearest neighbours are listed, so longer bonds may be left out.", "The remaining notes are on the crystal's structure and ground state.", "The gap in r²SCAN+rVV10 is typically 20 to 30% too narrow, by our tests."], "caution": "Some of these results are doubtful; see the notes after them.", "structure": {"origin_choice": 2, "cell": {"a": 11.588}, "sites": [["Y", "16c", 0, 0, 0], ["Mg", "8b", 0.375, 0.375, 0.375], ["Se", "32e", 0.2459, 0.2459, 0.2459]], "relaxed_in": "r²SCAN+rVV10", "starting_structure": "a calculated one from the Materials Project"}, "values": {"host_band_gap_eV": 2.66, "stable_charges": [2, 1, 0], "further_charges_may_be_stable": true, "transition_levels": [{"charges": "+2/+1", "above_valence_band_eV": 2.32, "below_conduction_band_eV": 0.34}, {"charges": "+1/0", "above_valence_band_eV": 2.5, "below_conduction_band_eV": 0.16}]}, "ground_state": {"method": "r²SCAN+rVV10", "program": "our DFT code", "energy_above_hull_meV_per_atom": 7, "magnetic_order": "none"}, "notes_on_the_results": {"notes": ["VASP then ran DD-RSH-CAM on three of the defect's structures and on the perfect cell, with the atoms held. Those are the states that were stable in r²SCAN or might become so, and the hybrid hasn't tested any other charge. The valence-band top is the perfect cell's highest level, moved by r²SCAN's step from its k-point to the true top, and the gap of 2.7 eV is DD-RSH-CAM's by our DFT code. DD-RSH-CAM's share of exact exchange falls from 100% at short range to 18% at long range, which is the inverse of the crystal's electronic permittivity, and is half way between at 0.4 Å.", "As the Fermi level rises through the gap, the defect's charge goes from +2 to +1, then 0. (+2/+1) lies 2.32 eV above the valence-band top and 0.34 eV below the conduction-band bottom. (+1/0) lies 2.50 eV above the valence-band top and 0.16 eV below the conduction-band bottom. No negative state was found to be stable in the gap.", "Counting from the valence-band top, the study from r²SCAN+rVV10's energies, in HSE06's gap of 2.2 eV, has (+2/+1) at 1.78 eV; (+1/0) at 2.07 eV. That puts (+2/+1) 0.39 eV and (+1/0) 0.10 eV below HSE06's conduction-band bottom.", "At a charge of +2, one Mg atom nearby moves 1.7 Å away from the site, and then has 3 Se at 2.59 Å. At a charge of +1, with one unpaired electron and 84% of the atoms' spin on three Y, one Mg atom nearby moves 1.6 Å away from the site, and then has 3 Se at 2.57 Å. At a charge of 0, its nearest Mg (at first 2.59 Å away) moves about 0.7 Å inwards, and its 3 nearest Y (at first 2.85 Å away) move about 0.05 Å inwards.", "No run was made at a negative charge, since the search stops where PBEsol shows no level of the defect's own for more electrons, so such a state isn't ruled out.", "The charge +1 is stable by only 0.09 eV, which is within this method's error, so it may not be stable at all."]}, "run_times": {"this_property": ["Our DFT code, r²SCAN DFPT permittivity and Born charges with their ground state (14 atoms, 4×4×4 k-mesh, further k-points of its own for the field's response): 11 s on 16 vCPUs (AMD EPYC).", "Our DFT code, RPA@r²SCAN dielectric matrix at one q-point with its ground state (14 atoms, 1 k-point, 1,623 empty bands, 150 eV screening cutoff): 32 s on 16 vCPUs (AMD EPYC).", "Our DFT code, DD-RSH-CAM single point (14 atoms, 3×3×3 k-mesh): 35 s on 16 vCPUs (AMD EPYC).", "Our DFT code, r²SCAN single point, 2 runs (14 atoms): 11 s (3×3×3 k-mesh) and 12 s (5×5×5 k-mesh) on 4 vCPUs (AMD EPYC).", "Our DFT code, r²SCAN single point with band energies, 3 runs (14 atoms): from 8 s (3×3×3 k-mesh, bands at 2 k-points) to 14 s (3×3×3 k-mesh, bands at 22 k-points) on 4 vCPUs (AMD EPYC), summing to 35 s.", "Our DFT code, HSE06 single point (14 atoms, 3×3×3 k-mesh): 29 s on 16 vCPUs (AMD EPYC).", "Our DFT code, r²SCAN DFPT Γ-point phonons, permittivity and Born charges with their ground state (14 atoms, 4×4×4 k-mesh, further k-points of its own for the field's response): 64 s on 16 vCPUs (AMD EPYC).", "pydefect, finite-size charge corrections, 8 runs: 2 to 3 s each on 4 vCPUs, summing to 18 s.", "Its runs, timed or not, include those on the perfect crystal, and the semilocal search for the defect's structures."]}}